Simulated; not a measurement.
{"formula": "Gd2Ge2O7", "space_group": "P1", "property": "magnetic ground state among collinear orders", "method": {"name": "r²SCAN", "program": "dft", "known_error": "On compounds whose moments are Gd's in our tests, it told rightly whether a magnet has a net moment or is an antiferromagnet in 74 of 88, and gave a net moment to 14 of the 68 antiferromagnets. Its competing phases and elements may have used one too. Put on one zero, their energies agreed within 0.13 meV per atom in nine of ten, but about one magnetic run in fifty ended in another state."}, "notes": ["The moments are spins alone, and a site's is that within a sphere whose radius is about 0.4 of its atom's shortest bond.", "A label such as Gd1 counts that element's sites, in the structure's order.", "A crystal with this formula and space group has been made, but this one began from another, predicted structure, and needn't have the same arrangement of atoms.", "The gap in r²SCAN is typically 20 to 30% too narrow, by our tests."], "caution": "Some of these results are doubtful; see the notes after them.", "values": {"magnetic_order": "ferrimagnetic", "kind_of_order_is_decided_in_this_method": false, "net_moment_μB_per_formula_unit": 0.0, "site_moments_μB": {"Gd1": 6.84, "Gd2": -6.85, "Gd3": 6.88, "Gd4": -6.87}, "list_of_orders": [{"order": "the ground state's order (spins opposed in all of the Gd1–Gd2 pairs at 3.63 Å, all at 3.76 Å, all of the Gd1–Gd4 pairs at 3.84 Å, all of the Gd2–Gd3 pairs at 3.91 Å and all of the Gd3–Gd4 pairs at 3.94 Å)", "energy_meV_per_magnetic_atom": -0.9}, {"order": "spins opposed in all of the Gd1–Gd2 pairs at 3.63 Å, none at 3.76 Å, all of the Gd1–Gd4 pairs at 3.84 Å, all of the Gd2–Gd3 pairs at 3.91 Å and all of the Gd3–Gd4 pairs at 3.94 Å", "energy_meV_per_magnetic_atom": -0.9}, {"order": "spins opposed in all of the Gd1–Gd2 pairs at 3.63 Å, all at 3.76 Å, all of the Gd1–Gd4 pairs at 3.84 Å, all of the Gd2–Gd3 pairs at 3.91 Å and none of the Gd3–Gd4 pairs at 3.94 Å", "energy_meV_per_magnetic_atom": -0.9}, {"order": "parallel spins", "energy_meV_per_magnetic_atom": 0}]}, "structure": {"cell": {"a": 6.749, "b": 6.846, "c": 6.899, "alpha": 64.54, "beta": 86.8, "gamma": 87.49}, "sites": [["Gd", "1a", 0, 0, 0], ["Gd", "1a", 0.0619, 0.5107, 0.4908], ["Gd", "1a", 0.3028, 0.9784, 0.4982], ["Gd", "1a", 0.5803, 0.4293, 0.8476], ["Ge", "1a", 0.1137, 0.4714, 0.9784], ["Ge", "1a", 0.4708, 0.8707, 0.0381], ["Ge", "1a", 0.5661, 0.4263, 0.353], ["Ge", "1a", 0.8062, 0.9903, 0.5044], ["O", "1a", 0.0229, 0.6132, 0.1231], ["O", "1a", 0.2539, 0.6055, 0.7328], ["O", "1a", 0.2586, 0.2361, 0.1087], ["O", "1a", 0.2902, 0.9591, 0.8509], ["O", "1a", 0.3412, 0.3245, 0.4805], ["O", "1a", 0.3596, 0.7835, 0.2957], ["O", "1a", 0.5656, 0.6052, 0.0761], ["O", "1a", 0.62, 0.8194, 0.6553], ["O", "1a", 0.6606, 0.054, 0.9663], ["O", "1a", 0.6686, 0.2043, 0.3033], ["O", "1a", 0.7151, 0.4824, 0.5148], ["O", "1a", 0.9253, 0.3816, 0.8667], ["O", "1a", 0.9734, 0.8768, 0.373], ["O", "1a", 0.978, 0.0956, 0.6153]], "relaxed_in": "r²SCAN", "starting_structure": "a calculated one from the Open Quantum Materials Database"}, "ground_state": {"method": "r²SCAN", "program": "dft", "energy_above_hull_meV_per_atom": 15}, "notes_on_the_results": {"notes": ["By their coarse meshes of k-points, the list's energies can be several meV off.", "The lowest orders that were compared lie within 1 meV per magnetic atom of each other, so in this method the crystal would order only below about 10 K, if at all, unless other pairs of spins couple more strongly.", "The crystal lies 15 meV per atom above another structure of this formula, one from OQMD in space group P4_12_12.", "The magnetic order is undecided, since the lowest states are too close to rank with confidence. One of them has a net moment of 7.0 μB per formula unit, and the values are for another. Its opposed Gd moments are equal, as in an antiferromagnet, and it counts as ferrimagnetic only because no symmetry relates their sites. Spins are opposed in all of the Gd1–Gd2 pairs at 3.63 Å and in all of the Gd2–Gd3 pairs at 3.67 Å.", "This is the lowest state found from 33 collinear starts. The list's distances and energies, per Gd, are from rougher runs with fewer k-points, on the structure relaxed from parallel spins. With the full k-points, and relaxed only where that promised a gain, this state lies 0.9 meV per Gd below parallel spins. Relaxing this order promised next to no gain, so its structure is the one to which the parallel start relaxed. In the rougher runs, an opposed order at −0.8 meV per Gd has a gap in r²SCAN that is 0.10 eV wider than parallel spins'. The list leaves out further states, from −0.8 up."]}}